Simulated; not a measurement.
{"formula": "Sn3GeTe4", "space_group": "R3m", "property": "surface energy and band edges", "of": {"face": "(1 0 -1 1)", "terminations": ["2 Sn, with Te at 0.10 Å beneath it as cut", "2 Te, with Sn at 0.08 Å beneath it as cut"]}, "method": {"name": "r²SCAN+rVV10 on a slab", "program": "dft"}, "notes": ["The cut breaks 7.6 Sn–Te (3.07 to 3.26 Å) bonds per nm², for the two new faces together.", "The slab's two sides differ, so its energy and stress are their means, and any pair of numbers is in the order of the terminations.", "The slab is bare and stoichiometric. A learned potential (PET-OMat) chose its cut.", "The values leave out spin–orbit coupling.", "The remaining notes are on the crystal's structure and ground state.", "The ground state's two gaps alone don't show whether spin–orbit coupling has inverted the bands.", "With spin–orbit coupling a gap in r²SCAN+rVV10 is usually too narrow, unless the bands are inverted, so it needn't be nearer the real one than the gap without."], "caution": "Some of these results are doubtful; see the notes after them.", "structure": {"cell": {"a": 8.819, "c": 11.111}, "sites": [["Sn", "9b", 0.1669, 0.8331, 0], ["Ge", "3a", 0, 0, 0.6442], ["Te", "3a", 0, 0, 0.1822], ["Te", "9b", 0.1613, 0.8387, 0.518]], "relaxed_in": "r²SCAN+rVV10", "starting_structure": "an ordered model of a disordered alloy, made by putting other elements into a structure from the Materials Project or the Crystallography Open Database and relaxing it with the learned potential PET-OMat", "slab": {"atoms": 24, "thickness_A": 18.9, "surface_cell": {"a": 6.3, "b": 6.3, "gamma": 91.1}}}, "values": {"mean_surface_energy_J_per_m2": null, "ionisation_energy_eV": null, "electron_affinity_eV": null}, "ground_state": {"method": "r²SCAN+rVV10", "program": "dft", "energy_above_hull_meV_per_atom": 19, "magnetic_order": "none"}, "notes_on_the_results": {"notes": ["As cut, the slab seems to have an electric field inside, from a polar cut or from charge that passes between its sides, and it wasn't relaxed. Another termination of this face needn't have one. Such a field tilts a slab's levels, and makes its energy depend on its thickness. So its figures are unreliable, and none is given as a value.", "The remaining notes are on the crystal's structure and ground state.", "In r²SCAN+rVV10, a gap as narrow as this crystal's is often half the real one, or less."], "on_the_method": {"known_error": "None applies, since it gives no value."}}, "run_times": {"this_property": ["The learned potential PET-OMat, first guess at the structure, which DFT may not use (8 atoms): 11 s on 4 vCPUs (Intel Xeon).", "The learned potential PET-OMat, screening and relaxations of candidate slabs, 5 runs (at most 128 atoms): from 35 s (1 face) to 2.5 min (12 faces) on 16 vCPUs, summing to 5.9 min.", "r²SCAN+rVV10 single point, 20 runs: from 24 s (8 atoms, 891 k-points) to 3.1 min (48 atoms, 36 k-points, cell with vacuum) on 16 vCPUs (AMD EPYC), summing to 23 min.", "r²SCAN+rVV10 single point, 7 runs: from 19 s (8 atoms, 130 k-points) to 41 s (24 atoms, 6 k-points, cell with vacuum) on 4 vCPUs, summing to 3.6 min.", "r²SCAN+rVV10 relaxation in a fixed cell, 4 runs (12 k-points, cell with vacuum): from 47 s (24 atoms, 5 steps) to 97 s (40 atoms, 8 steps) on 16 vCPUs (AMD EPYC), summing to 4.5 min.", "r²SCAN+rVV10 single point with band energies, 2 runs (40 atoms, 20 k-points, bands at 20 k-points, cell with vacuum): 1.9 to 2.0 min each on 16 vCPUs (AMD EPYC).", "r²SCAN+rVV10 single point with band energies, 2 runs (8 atoms, bands at 1 k-point): 7 s (54 k-points) and 7 s (108 k-points) on 4 vCPUs (AMD EPYC).", "HSE06 single point with band energies, 3 runs (8 atoms, 54 k-points): from 27 s (bands at 3 k-points) to 33 s (bands at 2 k-points) on 16 vCPUs (AMD EPYC), summing to 87 s.", "HSE06 single point, 2 runs (24 atoms, 6 k-points, cell with vacuum): 8.9 to 9.1 min each on 16 vCPUs (AMD EPYC).", "Together these used 15 vCPU-hours.", "These runs were for 10 cuts of its faces together."]}}